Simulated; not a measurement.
{"fragment": "SiH3", "formula": "SiH3", "covered_by": "F*, 20 in the cell, or 14.8 a nm²", "face": "Mo₃Si(110)", "about": "Part of a network of reactions for the thermal atomic layer deposition of Mo3Si on itself. The slab was cut from the crystal at rev-vdW-DF2's lattice (a = 4.891 Å), and is 6.7 Å thick, with its lowest 44% of atoms held and Si outermost. In rev-vdW-DF2 it had the lowest surface energy of 15 endings of 5 low-index faces that aren't polar, each in its smallest cell, at chemical potentials midway between those of the film's equilibria with its two neighbouring solids. In rev-vdW-DF2's tests of this slab with Cl, CO and an adatom, a finer k-mesh than the energies' moved an energy of adsorption by up to 0.008 eV (0.5%), a wider cell (where the site was the same) by 0.005 eV (0.3%), and more held layers by 0.05 eV (3.1%), where the percentages are of those energies' mean size.", "method": "Plane-wave PAW DFT in our DFT code. rev-vdW-DF2 made the structures and vibrations, from starts that learned potentials proposed, and r²SCAN+rVV10, optB88-vdW and RPBE are single points on those structures. optB88-vdW is close kin to rev-vdW-DF2, so their agreement shows little. RPBE has no dispersion, so it binds large fragments too weakly, to the slab and to each other. A star marks what is adsorbed. Energies are electronic, with no zero-point energy unless they say so. PET-MAD ran with D3 dispersion. The slab is Mo48Si24, with its lowest 32 atoms held, in a cell of 1.35 nm² by 22.5 Å, with a dipole correction. Its k-mesh is 2×2 shifted for structures and 3×3 shifted for energies, which are extrapolated from a Gaussian smearing of 0.2 eV. Each energy had a search for lower electronic states. rev-vdW-DF2's also tested for a magnet, and the other methods have spin only where it found one. In a bond or a structure the slab's atoms are marked (s) and the layer's (l), and z is from the slab's highest atom under the layer alone. Atoms count as bonded within 1.22 times the sum of their covalent radii plus 0.1 Å, and hollows of different stacking aren't told apart. Wavenumbers are with the slab held still, so by the reduced mass the stretch of a bond to one of its atoms is too low, by up to about half where that atom is much the lighter. The layer is held still too, so the stretch of a heavy atom's bond to one of its light atoms can be several times too low. The layer's copies are spectators, and whatever the equation names is added to them. Every structure has that same count, which stay whole on the slab but are arranged anew, and its energy is taken against the layer alone, as its own search arranged it, which needn't be the lowest way. What is added can squeeze the spectators into the rest of a small cell, which can cost more than on a wide face at this coverage. Only a metal atom that is added, bare or in a complex, may bond to spectators, and not if one of its ligands is their like. Any other bond to one counts as another species, and so as another step. Whether such a layer would form, or last at a process's temperature, isn't tested here.", "the_layer_alone_in_rev-vdW-DF2": {"copies_by_their_bonds": {"F to 1 Mo and 1 Si": 13, "F to 1 Si": 7}, "it_rebuilds_the_face": "It moves atoms of the slab by up to about 1.2 Å."}, "known_errors": ["Against 9 binding energies of H, O and small molecules on Ru, Rh and Ir, derived from measurements, the mean absolute error was 0.33 eV (29% of the mean size) in rev-vdW-DF2, 0.49 (43%) in r²SCAN+rVV10, 0.33 (29%) in optB88-vdW and 0.29 (25%) in RPBE. In rev-vdW-DF2, all of them were too strong. RPBE's error is mostly that of NH₃ and two alkanes, which it binds too weakly or not at all. In rev-vdW-DF2, 7 differences between them of over 0.2 eV (0.61 on average) were 25% off, and 100% had the right sign. So rev-vdW-DF2 missed our pass mark (0.2 eV and 25%, with differences under 50% off and 85% right in sign). Trends between faces are barely tested. No measured case had a halogen, a precursor or a large ligand, or was on Mo or a compound.", "That check is of clean faces. Among spectators only two values were checked, water's binding among O on Ru and CO's barrier to burning among O on Rh (with 0.44 of a layer, against the measured 0.5), and the mean absolute error was 0.18 eV (20% of the mean size) in rev-vdW-DF2, 0.33 (37%) in r²SCAN+rVV10, 0.18 (21%) in optB88-vdW and 0.27 (30%) in RPBE. These are too few for a pass.", "A lower arrangement may exist. A fragment that is no step's reactant has seldom had such a start.", "Of 161 random states and tops on covered faces, a search twice as long from another seed found one lower by over 0.1 eV for 29 (18%), by 1.12 eV at most, and only a higher one for 25. It found one for 1 of the 2 that had none.", "In 14 random cases with no spin in the narrower cells, VASP's r²SCAN+rVV10 gave the saddles' heights over their two ends within 0.008 eV of this program's on average (1.0% of their mean size), and 0.04 eV at worst."], "search": "The learned potential PET-MAD relaxed 120 starts, and then 96 changes to the lowest. Some were set aside, as a spectator rose out of contact with the slab (37 starts); one of the slab's atoms left its site (14 starts); it bonded to a spectator (7 starts). Another learned potential relaxed the lowest again. DFT relaxed 5 of the proposed structures.", "reaction": "SiH4(g) → SiH3* + 0.5 H2(g)", "its_energy_eV": {"covered": {"rev-vdW-DF2": -0.13, "r²SCAN+rVV10": -0.28, "optB88-vdW": -0.05, "RPBE": 0.71, "range": "0.99 eV, 338% of their mean size (0.23 eV without RPBE)", "signs": "differ, but only by RPBE's"}, "clean": {"rev-vdW-DF2": -1.18, "r²SCAN+rVV10": -1.31, "optB88-vdW": -0.98, "RPBE": -0.67}}, "rise_from_the_clean_face_eV": {"rev-vdW-DF2": 1.05, "r²SCAN+rVV10": 1.03, "optB88-vdW": 0.94, "RPBE": 1.39, "range": "0.45 eV, 41% of their mean size (0.11 eV without RPBE)", "signs": "agree"}, "in_rev-vdW-DF2": {"bonded": "Si to 2 Mo and 2 Si; H to 1 Mo", "bonded_on_the_clean_face": "Si to 2 Mo and 2 Si; H to 1 Mo (×2)", "bonds_to_the_slab_Å": {"Si1–Mo(s)": [2.66, 2.75], "Si1–Si(s)": [2.67, 2.91], "H3–Mo(s)": [1.88]}, "own_bonds_Å": {"Si1–H2": 1.48, "Si1–H3": 1.64, "Si1–H4": 1.49}, "bader_charge_e": -0.01, "bader_charges_e": {"Si1": 1.69, "H2": -0.57, "H3": -0.56, "H4": -0.57}, "work_function_eV": {"the_layer_alone": 6.39, "with_it": 6.11}, "wavenumbers_cm-1": "151 217 254 432 519 665 704 975 1338 1418 2162 2195", "to_the_nearest_spectators_Å": ["H3–F(l) 2.62", "Si1–F(l) 2.90", "Si1–F(l) 2.94"], "structure_Å": "Si1 0.00 0.00 0.99; H2 0.36 -1.07 1.94; H3 1.51 0.51 0.63; H4 -0.65 1.07 1.79; Mo(s) -1.31 0.07 -1.33; Mo(s) 1.66 0.15 -1.20; Si(s) 0.04 -2.11 -0.64; Si(s) 0.20 2.37 -0.69; F(l) 2.89 2.61 1.36; F(l) 0.34 2.88 0.85; F(l) -0.12 -2.93 0.76"}, "notes_on_the_results": {"doubts": ["SiH3*, with the layer, moves an atom of the slab by about 1.27 Å, so it doesn't simply lie on the face as that was cut."]}, "run_times": ["a search for a fragment's layers with the learned potential PET-MAD (104 atoms): 5,550 s on 16 vCPUs (AMD EPYC).", "anneals by molecular dynamics, and relaxations with a learned potential, and not DFT (92 atoms): 136 s on one shared H100.", "relaxations with a learned potential, and not DFT, 2 runs (92 to 96 atoms): 2 s each on one shared H100.", "rev-vdW-DF2 relaxation of a slab in our DFT code, 10 runs (92 to 96 atoms): 102 to 297 s each on 16 vCPUs (AMD EPYC, Intel Xeon).", "rev-vdW-DF2 single point on a slab in our DFT code, with a search for lower electronic states, 5 runs (92 to 96 atoms): 34 to 945 s each on 16 vCPUs (Intel Xeon).", "a search for a fragment's poses with the learned potential PET-MAD (76 atoms): 140 s on 16 vCPUs (AMD EPYC).", "a search for a fragment's poses among spectators with the learned potential PET-MAD (96 atoms): 1,446 s on 16 vCPUs (AMD EPYC).", "r²SCAN+rVV10 single point on a slab in our DFT code, with a search for lower electronic states, 3 runs (92 to 96 atoms): 179 to 704 s each on 16 vCPUs (AMD EPYC, Intel Xeon).", "optB88-vdW single point on a slab in our DFT code, with a search for lower electronic states, 3 runs (92 to 96 atoms): 58 to 87 s each on 16 vCPUs (AMD EPYC).", "RPBE single point on a slab in our DFT code, with a search for lower electronic states, 3 runs (92 to 96 atoms): 36 to 97 s each on 16 vCPUs (AMD EPYC, Intel Xeon).", "rev-vdW-DF2 force constants of an adsorbate by finite differences in our DFT code (96 atoms): 300 s on 16 vCPUs (AMD EPYC)."]}